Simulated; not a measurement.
{"formula": "Tl3TaS4", "space_group": "I-43m", "property": "relaxed structure and ground state", "method": {"name": "MS2", "program": "VASP 6.6.1", "in_general": "The crystal is relaxed with density functional theory in VASP, a plane-wave PAW code, using MS2, a meta-GGA functional, with spin. DFT starts from a learned potential's guess (PET-MAD or PET-OMat) where that lies near the starting structure, and from the starting structure too where the guess goes far. A few collinear magnetic orders are tried wherever a moment survives, and the relaxation keeps the starting symmetry unless such an order lowers it. All this is at 0 K, for perfectly ordered crystals, without zero-point energy, spin–orbit coupling, a Hubbard U or long-range dispersion forces. VASP gives the energies, forces and stresses, and our own optimiser moves the atoms and the cell, with the stress corrected for the finite cutoff. In our tests, runs on one structure settled in states up to 0.17 eV per atom apart, and volumes were up to 8% too small.", "caveats": ["Spin–orbit coupling, which is left out, may narrow this gap. In our tests on 202 insulators with thallium, pooled over methods from PBE and r²SCAN to hybrids and G₀W₀, it took 0.15 eV off the gap in the median, and up to 1.0."]}, "values": {"volume_Å3_per_atom": 28.4, "density_g_per_cm3": 6.74, "formation_energy_eV_per_atom": -0.658, "band_gap_eV": 2.67, "least_direct_gap_eV": 2.77, "magnetic_order": "none"}, "structure": {"cell": {"a": 7.688}, "sites": [["Tl", "6b", 0, 0.5, 0.5], ["Ta", "2a", 0, 0, 0], ["S", "8c", 0.171, 0.171, 0.171]], "relaxed_in": "MS2", "starting_structure": "a measured one from the Crystallography Open Database", "before_relaxation": {"space_group": "I-43m", "cell": {"a": 7.67}, "sites": [["Tl", "6b", 0, 0.5, 0.5], ["Ta", "2a", 0, 0, 0], ["S", "8c", 0.18, 0.18, 0.18]]}}, "measured": ["Measured at an unlisted temperature: a = 7.670 Å (Crevecoeur, Acta Crystallographica 17, 757, 1964; COD 2310548). The relaxed volume is 0.7% larger. In the measured cell, the relaxed fractional coordinates put every atom within 0.12 Å of its measured place. One Ta atom's 4 nearest S in the measured crystal lie at a mean of 2.39 Å, and in the relaxed one the same atoms lie at a mean of 2.28 Å. Either the calculation or the measurement may be at fault, since published coordinates are often much less sure than the cell."], "notes_on_the_results": {"notes": ["Relaxed Tl₃TaS₄: space group I-43m, 8 atoms in the primitive cell, 28.40 Å³ per atom, 6.74 g/cm³", "Neighbours: Tl has 4 S at 3.14 Å [TlS₄, with angles of 73 and 130°]. Ta has 4 S at 2.28 Å [TaS₄ tetrahedron]. S has 1 Ta at 2.28 Å and 3 Tl at 3.14 Å. The shortest Tl–Tl distance is 3.84 Å and Tl–Ta 3.84 Å.", "Formation energy: −0.658 eV per atom, from hcp Tl (space group P6_3/mmc), bcc Ta (space group Im-3m) and orthorhombic S₈ (space group Fddd).", "Magnetism: no moments survive from a start with parallel spins.", "Band gap (MS2): 2.67 eV, indirect, from N to H. The least direct gap is 2.77 eV, at N. Spin–orbit coupling, which is left out, may narrow this gap. In our tests on 202 insulators with thallium, pooled over methods from PBE and r²SCAN to hybrids and G₀W₀, it took 0.15 eV off the gap in the median, and up to 1.0."]}, "run_times": {"this_calculation": ["VASP, MS2 single point (8 atoms, 3×3×3 k-mesh, spin-polarised, light settings): 2.3 min on 4 vCPUs (AMD EPYC).", "The learned potential PET-OMat, finite-difference Hessian to precondition DFT's relaxation, 2 runs (8 atoms): 10 to 13 s each on 4 vCPUs (AMD EPYC).", "VASP, MS2 relaxation, 2 runs (8 atoms, 3 steps): 3.3 min (3×3×3 k-mesh) and 5.2 min (5×5×5 k-mesh) on 4 vCPUs (AMD EPYC).", "VASP, MS2 single point with band energies (8 atoms, 4×4×4 k-mesh, bands at 68 k-points): 8.2 min on 4 vCPUs (AMD EPYC).", "Together these used 77 vCPU-minutes."]}}